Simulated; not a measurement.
{"formula": "NdCuO2", "space_group": "R-3m", "property": "Bader charges", "method": {"name": "r²SCAN, with Bader's analysis of the density", "program": "our DFT code", "known_error": "In our tests on ten compounds of lanthanides with 4f in the core, our DFT code's charge on the lanthanide was 0.03 to 0.08 e higher than VASP's, and no other element's differed by more."}, "notes": ["A Bader charge is not an oxidation state: in a salt it's usually smaller, and in an alloy it also counts how the atoms share the space.", "Our own script averages the atoms' charges, and gives any maximum of the density on a bond between two like atoms of a non-metal or metalloid to those atoms.", "The remaining notes are on the crystal's structure and ground state.", "Nd is calculated as trivalent, with its 4f electrons held in the core, so their moment and levels are left out. Its PAW file is pslibrary's, regenerated with an added f projector that was set by agreement with VASP.", "r²SCAN binds monovalent Cu in oxides too weakly against divalent Cu and the metal, by about 0.1 eV for each Cu atom in our test against measurement. So it makes Cu₂O unstable against CuO and Cu, though the real one is stable.", "r²SCAN puts Cu's and Ag's filled d levels too high, so such a compound's gap is typically 0.8 to 1.5 eV too narrow, and can close."], "structure": {"cell": {"a": 3.746, "c": 17.009}, "sites": [["Nd", "3a", 0, 0, 0], ["Cu", "3b", 0, 0, 0.5], ["O", "6c", 0, 0, 0.3943]], "relaxed_in": "r²SCAN", "starting_structure": "a measured one from the Crystallography Open Database"}, "values": {"mean_charges_e": {"Nd": 2.2, "Cu": 0.52, "O": -1.36}, "mean_basin_volumes_Å3": {"Nd": 17.4, "Cu": 21.3, "O": 15.1}}, "ground_state": {"method": "r²SCAN", "program": "our DFT code", "energy_above_hull_meV_per_atom": 38, "magnetic_order_without_4f_moments": "none"}, "run_times": {"this_property": ["Our DFT code, r²SCAN single point with Bader charges (4 atoms, 675 k-points): 6 s on 4 vCPUs (AMD EPYC)."]}}